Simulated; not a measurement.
{"formula": "CsRb2LaBr6", "space_group": "P2_1/c", "property": "effective masses", "method": {"name": "r²SCAN+rVV10 without spin–orbit coupling or phonons, as the bare bands' conductivity masses, averaged over each edge's carriers at 300 K", "program": "The DFT code and BoltzTraP2 26.3.1"}, "notes": ["A carrier's mass is the harmonic mean over directions.", "The distance to the next band is the least at one k-point, among the states within 0.1 eV of the edge.", "A density-of-states mass gives the effective density of states at 300 K, and can lie under the conductivity mass where a band isn't parabolic.", "Spin–orbit coupling splits a degenerate valence top, and can make the holes' density-of-states mass lighter.", "Values are capped at 50 mₑ. A heavier mass is only rough, and the interpolation's noise can make it far too light.", "Coordinates of k are in the reciprocal axes of the conventional cell.", "The remaining notes are on the crystal's structure and ground state.", "The gap of a halide in r²SCAN+rVV10 is typically 25 to 35% too narrow, by our tests."], "caution": "Some of these results are doubtful; see the notes after them.", "structure": {"cell": {"a": 8.086, "b": 8.982, "c": 13.276, "beta": 121.57}, "sites": [["Cs", "2a", 0, 0, 0], ["Rb", "4e", 0.1995, 0.086, 0.7369], ["La", "2d", 0.5, 0, 0.5], ["Br", "4e", 0.1497, 0.1634, 0.447], ["Br", "4e", 0.2565, 0.7301, 0.4034], ["Br", "4e", 0.4326, 0.0862, 0.2682]], "relaxed_in": "r²SCAN+rVV10", "starting_structure": "a calculated one from the Alexandria database"}, "values": {"electron_mass_mₑ": "over 50", "electron_masses_by_direction_mₑ": {"at 3° from a": "over 50", "at 3° from the normal to the ab plane": "over 50", "along b": "over 50"}, "electron_density_of_states_mass_mₑ": 34, "effective_density_of_conduction_states_at_300_K_per_cm3": 5.1e+21, "conduction_bottom_at": "zone-boundary point k = (0.5, 0.5, 0)", "distance_to_the_next_conduction_band_eV": 0.0, "hole_mass_mₑ": 10, "hole_masses_by_direction_mₑ": {"at 7° from the normal to the ab plane": 5.4, "at 7° from a": 17, "along b": 19}, "hole_density_of_states_mass_mₑ": 13, "effective_density_of_valence_states_at_300_K_per_cm3": 1.2e+21, "valence_top_at": "zone-boundary point k = (0, 0.5, 0.5)", "distance_to_the_next_valence_band_eV": 0.0}, "ground_state": {"method": "r²SCAN+rVV10", "program": "dft", "energy_above_hull_meV_per_atom": 59, "magnetic_order": "none"}, "notes_on_the_results": {"notes": ["The conduction band comes within 0.02 eV of its bottom at the zone-boundary point k = (0, 0.5, 0.5) too.", "Electrons, whose edge lies at the zone-boundary point k = (0.5, 0.5, 0): 710 mₑ at 3° from a, 2200 at 3° from the normal to the ab plane and 2400 along b, with a harmonic mean of 1300. Their band comes within 0.02 eV of that edge at the zone-boundary point k = (0, 0.5, 0.5), where the gap counts as direct. Their density-of-states mass, with all bands and valleys, is 34.4 mₑ. Two bands meet at the edge, to within 5 meV.", "Two bands meet at the valence top, to within 5 meV.", "HSE06 puts the conduction bottom at Γ, so the electrons' masses may differ from these."], "on_the_method": {"known_error": "We have no test on bands as narrow as its electrons' and holes', whose masses depend strongly on the functional, and whose real carriers often hop as small polarons."}}, "run_times": {"this_property": ["r²SCAN+rVV10 single point with band energies, 5 runs (20 atoms, 12 k-points): from 14 s (bands at 44 k-points) to 91 s (bands at 320 k-points) on 16 vCPUs (Intel Xeon), summing to 3.9 min.", "BoltzTraP2, band interpolation and Boltzmann transport (20 atoms, 29 bands, 220 irreducible k-points): 7 s on 4 vCPUs (Intel Xeon).", "Together these used 63 vCPU-minutes."]}}